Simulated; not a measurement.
{"formula": "Sr2Ni3ZnAs4", "space_group": "P-4m2", "property": "plasma frequency and Fermi velocity", "method": {"name": "r²SCAN", "program": "The DFT code and BoltzTraP2 26.3.1", "known_error": "In our tests on 28 metals, its plasma frequencies missed the measured ones by 13% in the median and were mostly too high, most of all in the magnets Fe and FeSn, at 1.7 and 2.6 times the measured."}, "notes": ["BoltzTraP2 interpolated the bands from 1792 irreducible k-points. The sums over the Fermi surface are at 300 K, without spin–orbit coupling. The plasma frequency is Drude's, unscreened. All electrons are taken to have one mean free path λ, which isn't calculated. Correlations that make electrons heavier are left out."], "values": {"plasma_frequency_eV": 3.53, "rms_fermi_velocity_1e5_m_per_s": 4.93, "resistivity_times_mean_free_path_1e-16_ohm_m2": 20.3, "lowest_plasma_frequency_eV": 2.35, "highest_plasma_frequency_eV": 3.99, "resistivity_times_mean_free_path_along_best_axis_1e-16_ohm_m2": 16.0, "resistivity_times_mean_free_path_along_worst_axis_1e-16_ohm_m2": 43.7}, "structure": {"cell": {"a": 4.246, "c": 9.9}, "sites": [["Sr", "2g", 0, 0.5, 0.2573], ["Ni", "1a", 0, 0, 0], ["Ni", "2g", 0, 0.5, 0.6126], ["Zn", "1b", 0.5, 0.5, 0], ["As", "1c", 0.5, 0.5, 0.5], ["As", "1d", 0, 0, 0.5], ["As", "2g", 0, 0.5, 0.8592]], "relaxed_in": "r²SCAN", "starting_structure": "a calculated one from the Alexandria database"}, "ground_state": {"method": "r²SCAN", "program": "dft", "energy_above_hull_meV_per_atom": 49, "magnetic_order": "none"}, "notes_on_the_results": {"notes": ["The plasma frequency is 3.99 eV in the ab plane and 2.35 along c, with a root mean square of 3.53. On their own k-mesh, these sums have 0.35 states per eV and atom at the Fermi level.", "The resistivity times λ is 16.0 × 10⁻¹⁶ Ω m² in the ab plane and 43.7 along c, with a harmonic mean of 20.3."]}, "run_times": {"this_property": ["r²SCAN single point with band energies (10 atoms, 256 k-points, bands at 50 k-points): 26 s on 4 vCPUs (AMD EPYC).", "r²SCAN single point with band energies, 9 runs (10 atoms, 256 k-points): from 15 s (bands at 126 k-points) to 36 s (bands at 896 k-points) on 16 vCPUs (AMD EPYC), summing to 4.0 min.", "BoltzTraP2, band interpolation and Boltzmann transport, 5 runs (10 atoms, 7 bands): from 3 s (50 irreducible k-points) to 21 s (1,792 irreducible k-points) on 4 vCPUs (Intel Xeon), summing to 37 s.", "Together these used 67 vCPU-minutes."]}}